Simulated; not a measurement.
{"formula": "Sb2Te2Se", "space_group": "R-3m", "property": "relaxed structure and ground state", "method": {"name": "RPBE", "program": "dft", "in_general": "The crystal is relaxed with density functional theory in a plane-wave PAW code, using RPBE, a GGA functional, with spin. DFT starts from a learned potential's guess (PET-MAD or PET-OMat) where that lies near the starting structure, and from the starting structure too where the guess goes far. A few collinear magnetic orders are tried wherever a moment survives, and the relaxation keeps the starting symmetry unless such an order lowers it. All this is at 0 K, for perfectly ordered crystals, without zero-point energy, spin–orbit coupling, a Hubbard U or long-range dispersion forces.", "caveats": ["Spin–orbit coupling, which is left out, may narrow this gap. In our tests on 257 tellurides, pooled over methods from PBE and r²SCAN to hybrids and G₀W₀, it took 0.2 eV off the gap in the median, and up to 0.6."]}, "caution": "Some of these results are doubtful; see the notes after them.", "values": {"volume_Å3_per_atom": 40.4, "density_g_per_cm3": 4.75, "formation_energy_eV_per_atom": -0.177, "band_gap_eV": 0.61, "least_direct_gap_eV": 0.84, "magnetic_order": "none"}, "structure": {"cell": {"a": 4.281, "c": 38.18}, "sites": [["Sb", "6c", 0, 0, 0.3812], ["Te", "6c", 0, 0, 0.24], ["Se", "3a", 0, 0, 0]], "relaxed_in": "RPBE", "starting_structure": "a measured one from the Crystallography Open Database", "before_relaxation": {"space_group": "R-3m", "cell": {"a": 4.188, "c": 29.937}, "sites": [["Sb", "6c", 0, 0, 0.3942], ["Te", "6c", 0, 0, 0.2146], ["Se", "3a", 0, 0, 0]]}}, "measured": ["Measured at 302 K: a = 4.188 Å and c = 29.937 Å (Anderson and Krause, Acta Crystallographica B, 1974; COD 9007591). The relaxed volume is 33.3% larger. In the measured cell, the relaxed fractional coordinates put the farthest atom 0.76 Å from its measured place."], "notes_on_the_results": {"notes": ["Relaxed Sb₂Te₂Se: space group R-3m, 5 atoms in the primitive cell, 40.40 Å³ per atom, 4.75 g/cm³", "Neighbours: Sb has 3 Te at 3.02 Å and 3 Se at 3.07 Å [SbTe₃Se₃ octahedron]. Te has 3 Sb at 3.02 Å. Se has 6 Sb at 3.07 Å.", "The strongest bonds, judged by their lengths, form layers, and the shortest contact between those is Te–Te at 6.12 Å.", "DFT ends in this structure both from the starting structure and from a learned potential's guess.", "Formation energy: −0.177 eV per atom, from rhombohedral Sb (space group R-3m), trigonal Te (space group P3_121) and trigonal Se (space group P3_121).", "Magnetism: no moments survive from a start with parallel spins.", "Band gap (RPBE): 0.61 eV, indirect, from a point near k = (0.05, 0.21, 1.37) to Γ. The least direct gap is 0.84 eV, at Γ. Spin–orbit coupling, which is left out, may narrow this gap. In our tests on 257 tellurides, pooled over methods from PBE and r²SCAN to hybrids and G₀W₀, it took 0.2 eV off the gap in the median, and up to 0.6. Here k is in the reciprocal axes of the conventional cell."], "on_the_method": {"caveats": ["Its layers, chains or molecules are all but unbound in this functional, so its volume probably depends on where the relaxation stopped."]}}, "run_times": {"this_calculation": ["RPBE single point, 2 runs (5 atoms, spin-polarised): 5 s (100 k-points) and 7 s (64 k-points) on 4 vCPUs (AMD EPYC).", "RPBE relaxation, 9 runs (5 atoms): from 6 s (49 k-points, cell with vacuum, 2 steps) to 28 s (64 k-points, 16 steps) on 4 vCPUs (AMD EPYC), summing to 2.2 min.", "RPBE single point with band energies, 4 runs (5 atoms, 121 k-points): from 5 s (bands at 15 k-points) to 9 s (bands at 89 k-points) on 4 vCPUs (AMD EPYC), summing to 26 s.", "Together these used 11 vCPU-minutes."]}}